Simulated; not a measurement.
{"formula": "Sc6SiBi2", "space_group": "P-62m", "property": "plasma frequency and Fermi velocity", "method": {"name": "r²SCAN", "program": "The DFT code and BoltzTraP2 26.3.1", "known_error": "In our tests on 28 metals, its plasma frequencies missed the measured ones by 13% in the median and were mostly too high, most of all in the magnets Fe and FeSn, at 1.7 and 2.6 times the measured."}, "notes": ["BoltzTraP2 interpolated the bands from 108 irreducible k-points. The sums over the Fermi surface are at 300 K, without spin–orbit coupling. The plasma frequency is Drude's, unscreened. All electrons are taken to have one mean free path λ, which isn't calculated. Correlations that make electrons heavier are left out.", "These are the figures of the magnetic order that is given, and can change much with that order.", "The remaining notes are on the crystal's structure and ground state.", "r²SCAN can give a metal moments that are too large, or that the real one lacks, and can choose the wrong order."], "caution": "The crystal's structure or ground state is in some doubt; see the notes after the results.", "values": {"plasma_frequency_eV": 1.55, "rms_fermi_velocity_1e5_m_per_s": 1.69, "resistivity_times_mean_free_path_1e-16_ohm_m2": 41.0, "lowest_plasma_frequency_eV": 1.54, "highest_plasma_frequency_eV": 1.57, "resistivity_times_mean_free_path_along_best_axis_1e-16_ohm_m2": 37.2, "resistivity_times_mean_free_path_along_worst_axis_1e-16_ohm_m2": 43.2, "spin_polarisation_of_current_percent": -5}, "structure": {"cell": {"a": 7.647, "c": 4.107}, "sites": [["Sc", "3f", 0.3886, 0, 0], ["Sc", "3g", 0.7637, 0, 0.5], ["Si", "1a", 0, 0, 0], ["Bi", "2d", "1/3", "2/3", 0.5]], "relaxed_in": "r²SCAN", "starting_structure": "a calculated one from the Alexandria database"}, "ground_state": {"method": "r²SCAN", "program": "dft", "energy_above_hull_meV_per_atom": 1, "magnetic_order": "ferromagnetic", "kind_of_order_is_decided_in_this_method": false}, "notes_on_the_results": {"notes": ["The plasma frequency is 1.54 eV in the ab plane and 1.57 along c, with a root mean square of 1.55.", "The resistivity times λ is 43.2 × 10⁻¹⁶ Ω m² in the ab plane and 37.2 along c, with a harmonic mean of 41.0.", "The mean plasma frequency is 1.07 eV for the majority spin and 1.12 eV for the minority spin, which add in squares. In these sums the two spins have 0.34 and 0.40 states per eV and atom, with root-mean-square velocities of 1.72 and 1.66 × 10⁵ m/s. With one relaxation time, the current's spin polarisation is 5%, in favour of the minority spin.", "The remaining notes are on the crystal's structure and ground state.", "The magnetic order is undecided, since the lowest states are too close to rank with confidence."]}, "run_times": {"this_property": ["r²SCAN single point with band energies, 3 runs (9 atoms, 576 k-points, spin-polarised): from 22 s (bands at 42 k-points) to 52 s (bands at 320 k-points) on 16 vCPUs (AMD EPYC), summing to 1.9 min.", "BoltzTraP2, band interpolation and Boltzmann transport, 2 runs (9 atoms): 5 s (14 bands, 108 irreducible k-points) and 7 s (13 bands, 42 irreducible k-points) on 4 vCPUs (Intel Xeon).", "Together these used 32 vCPU-minutes."]}}